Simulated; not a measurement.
{"formula": "CsGe", "space_group": "P-43n", "property": "relaxed structure and formation energy", "method": {"name": "r²SCAN", "program": "dft", "known_error": "On alloys and other crystals with few anions or none in our tests, it missed measured formation enthalpies by 0.05 eV per atom and volumes by 1.5% on average. Its competing phases and elements may have used any of our builds. Put on one zero, their energies agreed within 0.13 meV per atom in nine of ten, but about one magnetic run in fifty ended in another state."}, "notes": ["A learned potential took the relaxation's first steps, and DFT finished it. No distortion of lower symmetry was looked for, except any that an order of spins or orbitals brings, so the crystal may be unstable against one.", "The hull is built from a list of measured and predicted phases of these elements, in the same method. Most of those were relaxed by a learned potential and then loosely by DFT, which in a few left the potential's cell as it was.", "A label such as Cs1 counts that element's sites, in the structure's order.", "The formation energy is relative to bcc Cs and diamond Ge.", "The gap in r²SCAN is typically 20 to 30% too narrow, by our tests."], "structure": {"cell": {"a": 13.765}, "sites": [["Cs", "8e", 0.167, 0.167, 0.167], ["Cs", "24i", 0.0653, 0.1409, 0.663], ["Ge", "8e", 0.4341, 0.4341, 0.4341], ["Ge", "24i", 0.0614, 0.4289, 0.6852]], "relaxed_in": "r²SCAN", "before_relaxation": {"source": "a measured one from the Crystallography Open Database", "space_group": "P-43n", "cell": {"a": 13.654}, "sites": [["Cs", "8e", 0.1687, 0.1687, 0.1687], ["Cs", "24i", 0.0641, 0.1418, 0.6642], ["Ge", "8e", 0.4337, 0.4337, 0.4337], ["Ge", "24i", 0.0617, 0.4281, 0.6848]]}}, "values": {"formation_energy_eV_per_atom": -0.318, "energy_above_hull_meV_per_atom": 0, "cohesive_energy_eV_per_atom": 2.6, "band_gap_eV": 1.75, "gap_is_direct": true, "least_direct_gap_eV": 1.75, "density_g_per_cm3": 4.19, "volume_Å3_per_atom": 40.75, "magnetic_order": "none", "dimensions_of_bonding": 3, "is_polar": false, "nearest_neighbours_Å": {"Ge–Ge": 2.55, "Cs–Ge": 3.63}, "neighbours": {"Cs1": "6 Ge (3 at 3.76 and 3 at 3.97 Å) and 6 Cs (3 at 3.98 and 3 at 4.54 Å)", "Cs2": "6 Ge at 3.63 to 3.98 Å and 5 Cs at 3.98 to 4.55 Å", "Ge1": "3 Ge at 2.56 Å and 6 Cs (3 at 3.76 and 3 at 3.87 Å)", "Ge2": "3 Ge (2 at 2.55 and 1 at 2.59 Å) and 6 Cs at 3.63 to 3.98 Å"}, "lowest_mixture_of_other_formulas": [{"formula": "Cs4Ge9", "space_group": "I4mm", "share_of_atoms": 0.722, "formation_energy_eV_per_atom": -0.215, "structure_is_from": "our own calculations"}, {"formula": "Cs", "share_of_atoms": 0.278}], "energy_above_that_mixture_meV_per_atom": -163}, "measured": ["Measured at an unlisted temperature: a = 13.654 Å (Zeitschrift für Kristallographie - New Crystal Structures 220, 324, 2005; COD 8102919). The relaxed volume is 2.5% larger. In the measured cell, the relaxed fractional coordinates put every atom within 0.04 Å of its measured place.", "Measured: density 4.28 g/cm³ (cubic).", "Measured: volume 39.77 Å³/atom (296 K, diffraction)."], "notes_on_the_results": {"notes": ["Another structure of this formula, one from the Materials Project in space group I4_1/acd, lies 12 meV per atom above the crystal.", "The relaxed crystal is itself among the listed phases, one from the Materials Project, and the Materials Project or the COD lists a sample in its space group.", "No moments survive from a start with parallel spins.", "The band gap is direct, at M."]}, "run_times": {"relaxation_and_ground_state": ["The learned potential PET-MAD, first guess at the structure, which DFT may not use (64 atoms): 12 s on 4 vCPUs (AMD EPYC).", "r²SCAN single point (64 atoms, 4 k-points, spin-polarised): 24 s on 16 vCPUs (Intel Xeon).", "r²SCAN relaxation, 2 runs (64 atoms): 30 s (4 k-points, 5 steps) and 39 s (3×3×3 k-mesh, 2 steps) on 16 vCPUs (Intel Xeon).", "r²SCAN single point with band energies, 2 runs (64 atoms, 4 k-points): 2.7 min (bands at 20 k-points) and 4.3 min (bands at 21 k-points) on 16 vCPUs (Intel Xeon).", "Together these used 2.3 vCPU-hours."]}}